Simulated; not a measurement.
{"formula": "EuCuScTe3", "space_group": "Cmcm", "property": "Bader charges", "method": {"name": "r²SCAN+rVV10, with Bader's analysis of the density", "program": "our DFT code", "known_error": "In our tests on over 100 crystals, our DFT code's and VASP's mean charges of an element differed by 0.01 e in the median, and by about 0.3 e at most, in perchlorates, where our DFT code's match a calculation with all the electrons."}, "notes": ["Sites are numbered by element in the order of the structure's list, and are given only where an element's atoms differ by 0.05 e or more.", "A Bader charge is not an oxidation state: in a salt it's usually smaller, and in an alloy it also counts how the atoms share the space.", "Our own script averages the atoms' charges, and gives any maximum of the density on a bond between two like atoms of a non-metal or metalloid to those atoms.", "The values leave out spin–orbit coupling.", "The remaining notes are on the crystal's structure and ground state.", "r²SCAN can make the volume of a compound of divalent Eu 5% too small.", "r²SCAN puts europium's filled 4f states too high, so the real gap may be much wider than r²SCAN's.", "r²SCAN+rVV10 can choose the wrong magnetic order, or give one to a crystal that really has none."], "caution": "The crystal's structure or ground state is in some doubt; see the notes after the results.", "structure": {"cell": {"a": 4.211, "b": 14.063, "c": 10.856}, "sites": [["Eu", "4c", 0, 0.2423, 0.25], ["Cu", "4c", 0, 0.5302, 0.25], ["Sc", "4a", 0, 0, 0], ["Te", "4c", 0, 0.9206, 0.25], ["Te", "8f", 0, 0.3606, 0.5572]], "relaxed_in": "r²SCAN+rVV10", "starting_structure": "a calculated one from the Alexandria database"}, "values": {"mean_charges_e": {"Eu": 1.41, "Cu": 0.14, "Sc": 1.68, "Te": -1.08}, "charges_of_unlike_sites_e": {"Te1": -1.04, "Te2": -1.1}, "mean_basin_volumes_Å3": {"Eu": 21.4, "Cu": 15.2, "Sc": 11.8, "Te": 37.4}}, "ground_state": {"method": "r²SCAN+rVV10", "program": "our DFT code", "energy_above_hull_meV_per_atom": 0, "magnetic_order": "ferromagnetic", "kind_of_order_is_decided_in_this_method": false}, "notes_on_the_results": {"notes": ["The remaining notes are on the crystal's structure and ground state.", "The magnetic order is undecided, since the lowest states are too close to rank with confidence."]}, "run_times": {"this_property": ["Our DFT code, r²SCAN+rVV10 single point with Bader charges (12 atoms, 320 k-points, spin-polarised): 40 s on 16 vCPUs (AMD EPYC)."]}}